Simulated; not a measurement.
{"fragment": "RuO(PhEt)", "formula": "RuC8H10O", "abbreviations": {"PhEt": "ethylbenzene, C8H10"}, "face": "Ru(10-15)", "about": "Part of a network of reactions for the thermal atomic layer deposition of Ru on itself. The slab was cut from the crystal at rev-vdW-DF2's lattice (a = 2.711, c = 4.276 Å), and is 7.2 Å thick, with its lowest 50% of atoms held. It has narrow (0001) terraces, between steps of both close-packed sorts. In rev-vdW-DF2's tests of this slab with Cl, CO and an adatom, a finer k-mesh than the energies' moved an energy of adsorption by up to 0.01 eV (0.6%), a wider cell (where the site was the same) by 0.01 eV (0.6%), and more held layers by 0.13 eV (7.0%), where the percentages are of those energies' mean size.", "method": "Plane-wave PAW DFT. rev-vdW-DF2 made the structures and vibrations, from starts that learned potentials proposed, and r²SCAN+rVV10, optB88-vdW and RPBE are single points on those structures. optB88-vdW is close kin to rev-vdW-DF2, so their agreement shows little, and RPBE has no dispersion, so it binds large fragments too weakly. A star marks what is adsorbed. Each fragment is alone in its cell on a clean face, where a film that grows is crowded and rough. Energies are electronic, with no zero-point energy unless they say so. The slab is Ru100, with its lowest 50 atoms held, in a cell of 1.69 nm² by 25 Å, with a dipole correction. Its k-mesh is 2×2 shifted for structures and 2×2 shifted for energies, which are extrapolated from a Gaussian smearing of 0.2 eV. Each energy had a search for lower electronic states. rev-vdW-DF2's also tested for a magnet, and the other methods have spin only where it found one. Free molecules and solids were relaxed in rev-vdW-DF2 too, in cells and meshes of their own, and each method has one cutoff for them and the slab. Atoms count as bonded within 1.22 times the sum of their covalent radii plus 0.1 Å, and hollows of different stacking aren't told apart. Wavenumbers are with the slab held still, so by the reduced mass the stretch of a bond to one of its atoms is too low, by up to about half where that atom is much the lighter.", "search": "The learned potential PET-MAD relaxed 112 starts, which were made by docking it at random sites. It then tried 96 changes to the lowest. Another learned potential relaxed 144 more starts. DFT relaxed 4 of the proposed structures.", "known_errors": ["Against 9 binding energies of H, O and small molecules on Ru, Rh and Ir, derived from measurements, the mean absolute error was 0.33 eV (29% of the mean size) in rev-vdW-DF2, 0.49 (43%) in r²SCAN+rVV10, 0.33 (29%) in optB88-vdW and 0.29 (25%) in RPBE. In rev-vdW-DF2, all of them were too strong. RPBE's error is mostly that of NH₃ and two alkanes, which it binds too weakly or not at all. In rev-vdW-DF2, 7 differences between them of over 0.2 eV (0.61 on average) were 25% off, and 100% had the right sign. So rev-vdW-DF2 missed our pass mark (0.2 eV and 25%, with differences under 50% off and 85% right in sign). Trends between faces are barely tested. No measured case had a halogen, a precursor or a large ligand, or was on Mo or a compound.", "In all 26 whole reactions that were checked against tabulated enthalpies (of metal halides, carbonyls and RuO₄), all four methods put the way from the gaseous precursor to the film too far uphill, by a mean 1.6 to 1.9 eV a molecule (47% to 57% of the mean size). Their spread doesn't show this error, and how it's shared among the steps is unknown.", "A random 75 early fragments were searched again, about three times as hard and from another seed. In rev-vdW-DF2 that found a state over 0.1 eV lower (3% of a mean formation energy) in 6 of them, by at most 0.8 eV. The larger ones among them had had about 50 to 65 starts on PET-MAD, where later ones have 112."], "first_starts_that_became_something_else_on_PET-MAD": {"Ru(PhEt)* + O*": 6, "Ru(CH3CH2CCHCH)(CHCHCHO)*": 1, "Ru(cyclo[C(CH2CH3)CHCHCHCHOCH])*": 1, "Ru(cyclo[C(CH2CH3)CHCHCHOCHCH])*": 1}, "formation_energy_eV": {"reaction": "Ru(solid) + 8 CH4(g) + H2O(g) → RuO(PhEt)* + 12 H2(g)", "rev-vdW-DF2": 4.82, "r²SCAN+rVV10": 5.46, "optB88-vdW": 4.76, "RPBE": 8.09, "range": "3.33 eV, 58% of their mean size (0.70 eV without RPBE)", "signs": "agree"}, "in_rev-vdW-DF2": {"bonded": "Ru to 5 Ru; C to 1 Ru (×4); O to 2 Ru", "bonds_to_the_slab_Å": {"Ru1–Ru(s)": [2.44, 2.57, 2.7, 2.93, 3.01], "C9–Ru(s)": [2.15], "C10–Ru(s)": [2.3], "C16–Ru(s)": [2.21], "C18–Ru(s)": [2.3], "O20–Ru(s)": [1.99, 2.01]}, "own_bonds_Å": {"C2–C6": 1.53, "C6–C9": 1.52, "C9–C10": 1.44, "Ru1–C12": 2.27, "C10–C12": 1.48, "Ru1–C14": 2.24, "C12–C14": 1.42, "C14–C16": 1.46, "C9–C18": 1.46, "C16–C18": 1.43, "Ru1–O20": 1.98}, "bader_charge_e": -0.84, "bader_charges_e": {"Ru1": 0.42, "C2": -0.03, "C6": 0.06, "C9": -0.1, "C10": -0.11, "C12": -0.1, "C14": -0.11, "C16": -0.11, "C18": -0.11, "O20": -0.9}, "work_function_eV": {"clean": 4.87, "with_it": 4.27}, "d_band_centre_of_the_bonded_atoms_when_clean_eV": -1.44, "largest_move_of_a_slab_atom_Å": 0.13, "wavenumbers_cm-1": "62 72 95 108 134 145 152 169 221 254 297 312 334 355 382 398 432 449 455 521 550 611 705 718 756 767 793 842 855 894 948 957 967 1005 1050 1096 1119 1134 1226 1243 1292 1299 1308 1342 1366 1405 1408 1424 1426 1467 2602 2887 2906 2948 2997 3011 3028 3035 3058 3059", "poses_and_their_eV_above_it_on_the_structures_mesh": [["Ru to 5 Ru; C to 1 Ru (×4); O to 2 Ru", 0.0], ["Ru to 5 Ru; C to 1 Ru (×4); O to 2 Ru", 0.06], ["Ru to 5 Ru; C to 1 Ru (×4); O to 2 Ru", 0.08]], "structure_Å": "Ru1 0.00 0.00 0.81; C2 -5.95 2.08 2.32; H3 -5.15 2.84 2.35; H4 -6.72 2.41 3.03; H5 -6.50 2.07 1.33; C6 -5.45 0.67 2.64; H7 -5.33 0.57 3.73; H8 -6.23 -0.06 2.34; C9 -4.13 0.25 2.00; C10 -3.00 1.14 1.92; H11 -3.16 2.20 2.15; C12 -1.64 0.65 2.23; H13 -1.01 1.37 2.77; C14 -1.41 -0.74 2.38; H15 -0.62 -1.10 3.05; C16 -2.50 -1.67 2.09; H17 -2.37 -2.71 2.41; C18 -3.83 -1.17 1.92; H19 -4.67 -1.87 2.05; O20 1.71 0.84 1.34; Ru(s) 0.99 0.40 -1.67; Ru(s) -1.64 0.59 -0.90; Ru(s) -0.33 -1.93 -0.85; Ru(s) 1.56 2.37 0.08; Ru(s) 2.92 -0.14 0.08; Ru(s) -4.04 0.73 -0.09; Ru(s) -2.87 -1.71 -0.09"}, "run_times": ["a search for a fragment's poses with the learned potential PET-MAD (120 atoms): 1,194 s on 16 vCPUs (AMD EPYC).", "relaxations with a learned potential, and not DFT (120 atoms): 28 s on one shared H100.", "rev-vdW-DF2 relaxation of a slab, 5 runs (100 to 120 atoms): 60 to 763 s each on 16 vCPUs (AMD EPYC, Intel Xeon).", "rev-vdW-DF2 single point on a slab, with a search for lower electronic states, 3 runs (100 to 120 atoms): 44 to 2,263 s each on 16 vCPUs (AMD EPYC, Intel Xeon).", "r²SCAN+rVV10 single point on a slab, with a search for lower electronic states, 2 runs (100 to 120 atoms): 226 to 436 s each on 16 vCPUs (AMD EPYC, Intel Xeon).", "optB88-vdW single point on a slab, with a search for lower electronic states, 2 runs (100 to 120 atoms): 54 to 97 s each on 16 vCPUs (AMD EPYC).", "RPBE single point on a slab, with a search for lower electronic states, 2 runs (100 to 120 atoms): 59 to 172 s each on 16 vCPUs (Intel Xeon).", "rev-vdW-DF2 force constants of an adsorbate by finite differences in the DFT code, 4 runs (120 atoms): 1,187 to 2,044 s each on 16 vCPUs (AMD EPYC, Intel Xeon)."]}